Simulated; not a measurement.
{"formula": "Hf3Sn", "space_group": "Pm-3m", "property": "orbital make-up of the electronic states", "method": {"name": "r²SCAN, with Löwdin's projections of the states", "program": "our DFT code", "known_error": "In our tests on 61 crystals, our DFT code and VASP agreed within 0.05 eV on a centre and 1 point on a share nine times in ten, but another choice of orbitals often changes a share by 10 to 60% of itself, and typically moves a centre by 0.1 eV, or by 0.3 for an early metal's d and 0.7 for a metal's p."}, "notes": ["Our DFT code projects the states on free atoms' orbitals, made orthogonal by Löwdin's method, and our own script averages over energy, so counts and shares are approximate.", "A shell's centre is the mean energy of the middle 80% of its filled states, over all its element's atoms, and its marks are the means around their 10% and 90% points. Its count includes its share of the bonds, so a formally empty shell has one too.", "Energies are from the Fermi level, and states are counted down to −17 eV. A shell may have gaps between its marks, so its centre is a mean and needn't be a level. Weight in a distant band can pull a mark far out, and the centre too.", "Densities of states are of both spins, and are converged to about 5%, except beside narrow peaks and in dips. Those at the Fermi level are averaged over about 0.1 eV, so beside a steep edge they take in its tail.", "The rest of the states lies in shells that aren't named, such as most elements' outer s, or in no orbital, as between the atoms. Most metals' empty p shells aren't projected on, so their neighbours' counts and shares take in part of that weight.", "These states are calculated without spin–orbit coupling, which would split Hf 5d and Sn 5p."], "structure": {"cell": {"a": 4.416}, "sites": [["Hf", "3c", 0, 0.5, 0.5], ["Sn", "1a", 0, 0, 0]], "relaxed_in": "r²SCAN", "starting_structure": "a calculated one from the Materials Project"}, "values": {"filled_shells": {"Hf 5d": {"electrons_per_atom": 3.1, "centre_eV": -1.81, "lower_mark_eV": -4.8, "upper_mark_eV": -0.4}, "Sn 5s": {"electrons_per_atom": 1.2, "centre_eV": -8.52, "lower_mark_eV": -9.4, "upper_mark_eV": -6.1}, "Sn 5p": {"electrons_per_atom": 3.0, "centre_eV": -3.37, "lower_mark_eV": -5.3, "upper_mark_eV": -1.2}}, "states_at_the_fermi_level_per_eV_per_atom": 0.63, "mean_states_per_eV_per_atom_in_ranges_from_the_fermi_level": {"−1.5 to 0 eV": 0.9, "−0.3 to 0 eV": 0.68, "0 to 0.3 eV": 1.08, "0 to 1.5 eV": 0.7}, "shares_at_the_fermi_level_percent": {"Hf 5d": 75, "Sn 5p": 12, "Sn 5s": 1, "the rest": 13}, "states_at_the_fermi_level_per_eV_per_atom_of_its_element": {"Hf 5d": 0.64, "Sn 5s": 0.017, "Sn 5p": 0.29}}, "ground_state": {"method": "r²SCAN", "program": "our DFT code", "energy_above_hull_meV_per_atom": 23, "magnetic_order": "none"}, "notes_on_the_results": {"notes": ["Within 1.5 eV of the Fermi level the density of states, per eV and atom and averaged over about 0.1 eV, is highest (1.32) at +0.20 eV. It stays above half of that from +0.03 to +0.88 eV. Within 1.5 eV of the Fermi level it is lowest (0.090) at +1.20 eV.", "The remaining notes are on the crystal's structure and ground state.", "Another structure of this formula, one from the Materials Project in space group I4/mmm, lies 8 meV per atom below the crystal."]}, "run_times": {"this_property": ["Our DFT code, r²SCAN single point with density of states (4 atoms, 8×8×8 k-mesh, 15×15×15 k-mesh for the density of states): 15 s on 4 vCPUs (AMD EPYC)."]}}